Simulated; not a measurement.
{"formula": "C22H16N2O", "space_group": "P1", "property": "effective masses", "method": {"name": "r²SCAN+rVV10 without spin–orbit coupling or phonons, as the bare bands' conductivity masses, averaged over each edge's carriers at 300 K", "program": "The DFT code and BoltzTraP2 26.3.1"}, "notes": ["A carrier's mass is the harmonic mean over directions.", "The distance to the next band is the least at one k-point, among the states within 0.1 eV of the edge.", "A density-of-states mass gives the effective density of states at 300 K, and can lie under the conductivity mass where a band isn't parabolic.", "Values are capped at 50 mₑ. A heavier mass is only rough, and the interpolation's noise can make it far too light.", "The remaining notes are on the crystal's structure and ground state.", "In a crystal of molecules, the gap in r²SCAN+rVV10 was typically 35 to 45% narrower than by G₀W₀ in our tests."], "structure": {"cell": {"a": 5.17, "b": 9.035, "c": 9.251, "alpha": 115.36, "beta": 93.24, "gamma": 98.04}, "sites": [["C", "1a", 0, 0, 0], ["C", "1a", 0.0088, 0.902, 0.8344], ["C", "1a", 0.0717, 0.3999, 0.5934], ["C", "1a", 0.1092, 0.3042, 0.6754], ["C", "1a", 0.2005, 0.1372, 0.0861], ["C", "1a", 0.2211, 0.9389, 0.7621], ["C", "1a", 0.2087, 0.7438, 0.2836], ["C", "1a", 0.3038, 0.9141, 0.3469], ["C", "1a", 0.3537, 0.6424, 0.3188], ["C", "1a", 0.4104, 0.1759, 0.0134], ["C", "1a", 0.4204, 0.0748, 0.8518], ["C", "1a", 0.5433, 0.983, 0.4466], ["C", "1a", 0.5909, 0.7119, 0.4228], ["C", "1a", 0.634, 0.8016, 0.0012], ["C", "1a", 0.6526, 0.6883, 0.8302], ["C", "1a", 0.6849, 0.883, 0.4865], ["C", "1a", 0.7339, 0.5937, 0.453], ["C", "1a", 0.7929, 0.9496, 0.0778], ["C", "1a", 0.8042, 0.5472, 0.7975], ["C", "1a", 0.8373, 0.45, 0.8761], ["C", "1a", 0.9206, 0.5219, 0.6586], ["C", "1a", 0.9943, 0.3287, 0.8145], ["H", "1a", 0.029, 0.2535, 0.8761], ["H", "1a", 0.0222, 0.6904, 0.2059], ["H", "1a", 0.161, 0.3822, 0.4854], ["H", "1a", 0.192, 0.2125, 0.2134], ["H", "1a", 0.2315, 0.2099, 0.631], ["H", "1a", 0.2335, 0.8602, 0.6366], ["H", "1a", 0.1914, 0.9921, 0.317], ["H", "1a", 0.2822, 0.5093, 0.2678], ["H", "1a", 0.453, 0.6339, 0.7649], ["H", "1a", 0.5657, 0.2809, 0.0848], ["H", "1a", 0.4841, 0.7591, 0.059], ["H", "1a", 0.5853, 0.0999, 0.7935], ["H", "1a", 0.6206, 0.1154, 0.4949], ["H", "1a", 0.7443, 0.4675, 0.9831], ["H", "1a", 0.7743, 0.0337, 0.2011], ["H", "1a", 0.8697, 0.9385, 0.5655], ["O", "1a", 0.7423, 0.4556, 0.3462], ["N", "1a", 0.7893, 0.775, 0.743], ["N", "1a", 0.8611, 0.6428, 0.6067]], "relaxed_in": "r²SCAN+rVV10", "starting_structure": "a measured one from the Crystallography Open Database"}, "values": {"electron_mass_mₑ": 3.9, "electron_masses_by_direction_mₑ": {"at 13° from a": 1.8, "at 12° from [110]": 5.2, "at 6° from the normal to the ab plane": 27}, "electron_density_of_states_mass_mₑ": 4.6, "effective_density_of_conduction_states_at_300_K_per_cm3": 2.5e+20, "conduction_bottom_at": "Γ", "distance_to_the_next_conduction_band_eV": 0.39, "hole_mass_mₑ": 24, "hole_masses_by_direction_mₑ": {"at 7° from [01−1]": 12, "at 9° from [011]": 34, "at 7° from the normal to the bc plane": "over 50"}, "hole_density_of_states_mass_mₑ": 13, "effective_density_of_valence_states_at_300_K_per_cm3": 1.2e+21, "valence_top_at": "Γ", "distance_to_the_next_valence_band_eV": 0.67}, "ground_state": {"method": "r²SCAN+rVV10", "program": "dft", "energy_above_hull_meV_per_atom": 227, "magnetic_order": "none"}, "notes_on_the_results": {"notes": ["Holes, whose edge lies at Γ: 12.0 mₑ at 7° from [01−1], 34.4 at 9° from [011] and 71 at 7° from the normal to the bc plane, with a harmonic mean of 23.7. Their density-of-states mass, with all bands and valleys, is 13.1 mₑ. At the edge's own wavevector, the next band lies 0.99 eV lower. Among the states within 0.1 eV of the edge, that vertical distance falls to about 0.67 eV.", "The remaining notes are on the crystal's structure and ground state.", "Its volume ends 6% smaller than in the measured structure from which it began. The calculation leaves out thermal and zero-point expansion."], "on_the_method": {"known_error": "We have no test on crystals of molecules or on bands as narrow as its electrons' and holes', whose masses depend strongly on the functional, and whose real carriers often hop as small polarons."}}, "run_times": {"this_property": ["r²SCAN+rVV10 single point with band energies, 5 runs (41 atoms, 36 k-points): from 7 s (bands at 1 k-point) to 40 s (bands at 320 k-points) on 16 vCPUs (AMD EPYC), summing to 2.0 min.", "BoltzTraP2, band interpolation and Boltzmann transport (41 atoms, 3 bands, 324 irreducible k-points): 2 s on 4 vCPUs (Intel Xeon).", "Together these used 33 vCPU-minutes."]}}